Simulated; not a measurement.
{"formula": "Al2SiSe", "space_group": "I-42d", "property": "electric field gradients and quadrupole couplings", "method": {"name": "r²SCAN", "program": "dft", "known_error": "In our tests on 74 crystals, 83 quadrupole couplings of various elements lay typically 10% from the measured ones, and within 25% four times in five, though small ones can be far off."}, "notes": ["The gradients are for atoms at rest. Vzz is the tensor's principal value of largest size. A coupling is the size of eQVzz/h, for the isotope's tabulated quadrupole moment Q (Stone, IAEA, INDC(NDS)-0833, 2021).", "The remaining notes are on the crystal's structure and ground state.", "The gap in r²SCAN is typically 20 to 30% too narrow, by our tests."], "structure": {"cell": {"a": 5.702, "c": 11.528}, "sites": [["Al", "8d", 0.2298, 0.25, 0.125], ["Si", "4a", 0, 0, 0], ["Se", "4b", 0, 0, 0.5]], "relaxed_in": "r²SCAN", "starting_structure": "a calculated one from the Alexandria database"}, "values": {"sites": {"Al": {"Vzz_1e21_V_per_m2": -5.28, "asymmetry": 0.48, "Vzz_axis": "at 33° to its shortest bond (to Si)", "isotope": "27Al", "quadrupole_coupling_size_MHz": 18.7, "highest_NQR_line_MHz": 5.39}, "Si": {"Vzz_1e21_V_per_m2": -0.22, "asymmetry": 0.0}, "Se": {"Vzz_1e21_V_per_m2": 0.85, "asymmetry": 0.0}}}, "ground_state": {"method": "r²SCAN", "program": "dft", "energy_above_hull_meV_per_atom": 71, "magnetic_order": "none"}, "notes_on_the_results": {"notes": ["By Löwdin's projections, Al's p orbital along the axis of Vzz holds 0.74 electrons, and the two across it 0.49 each on average. These counts move charge from anions to cations, so they compare only between sites with like neighbours, and to about 0.03 electron. In our tests such counts followed large changes of a gradient, but not always those of about 10%."]}, "run_times": {"this_property": ["r²SCAN single point with electric field gradients (8 atoms, 200 k-points): 8 s on 4 vCPUs (AMD EPYC).", "r²SCAN single point (8 atoms, 200 k-points): 10 s on 4 vCPUs (AMD EPYC).", "Together these used 72 vCPU-seconds."]}}